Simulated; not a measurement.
{"formula": "Na4GeO4", "space_group": "P-1", "property": "lattice thermal conductivity", "of": {"temperature_K": 600}, "method": {"name": "the phonons' Boltzmann equation with three-phonon, four-phonon and isotope scattering, and wave-like tunnelling between branches, on forces from r²SCAN", "program": "The DFT code, phono3py 4.13 and FourPhonon 1.3, with our own scripts for the force constants", "known_error": "In our test of r²SCAN near 300 K on 7 crystals with such strongly damped phonons, it was typically a factor of 1.4 from the measured value, and mostly too low."}, "notes": ["The crystal is taken as perfectly ordered, and any mixing of its elements on one kind of site, as in a solid solution, would usually lower the conductivity, and greatly if their masses differ widely.", "The conductivity is a mean over directions, for the perfect lattice as it is at 0 K, whether or not that survives to this temperature.", "The force constants were fitted to the forces in 142 randomly displaced supercells, with Born charges found by perturbation theory with r²SCAN.", "The strongest bonds set the cubic forces' share, which says little of a loosely held atom.", "The carriers' medians are weighted by the heat that each mode carries, and that of the free path needn't be the product of the other two. These medians follow whichever modes still carry the heat, so more scattering can raise them.", "Branches are counted from the lowest at each wavevector.", "The phonons' mesh has 405 wavevectors, and a listed mode's share of the heat is that of all its equivalent wavevectors together. The modes nearest Γ also stand for the longer waves that the mesh misses, so their shares, and those of the lowest frequencies, depend on the mesh.", "Tunnelling between branches is in the conductivity, and is left out of the shares of the heat and of the medians.", "An element's sites are numbered in the order in which the structure lists them.", "Wavevectors q are in the reciprocal axes of the conventional cell.", "The remaining notes are on the crystal's structure and ground state.", "The gap in r²SCAN is typically 20 to 30% too narrow, by our tests."], "caution": "Some of these results are doubtful; see the notes after them.", "structure": {"cell": {"a": 5.664, "b": 5.673, "c": 8.563, "alpha": 81.3, "beta": 71.41, "gamma": 68.08}, "sites": [["Na", "2i", 0.0197, 0.2661, 0.4353], ["Na", "2i", 0.1065, 0.7288, 0.1792], ["Na", "2i", 0.2593, 0.2432, 0.013], ["Na", "2i", 0.4483, 0.2399, 0.6038], ["Ge", "2i", 0.343, 0.721, 0.755], ["O", "2i", 0.1401, 0.5305, 0.8047], ["O", "2i", 0.2042, 0.9741, 0.6239], ["O", "2i", 0.3373, 0.4702, 0.3613], ["O", "2i", 0.3518, 0.846, 0.9273]], "relaxed_in": "r²SCAN", "starting_structure": "a calculated one from the Materials Project"}, "values": {"conductivity_W_per_m_K": 2.0, "conductivity_by_axis_W_per_m_K": {"a": 1.9, "b": 2.0, "c": 2.0}, "principal_conductivities_W_per_m_K": [1.9, 1.9, 2.1], "isotopically_pure_conductivity_W_per_m_K": 2.0, "conductivity_in_100_nm_grains_W_per_m_K": 1.8, "conductivity_by_axis_within_one_100_nm_grain_W_per_m_K": {"a": 1.8, "b": 1.8, "c": 1.8}, "frequency_below_which_heat_is_carried_in_100_nm_grains_cm-1": {"50%": 69, "90%": 195}, "percent_of_heat_by_the_lowest_three_branches_in_100_nm_grains": 67, "lattice_thermal_diffusivity_mm2_per_s": 0.68, "isochoric_heat_capacity_MJ_per_m3_K": 2.91, "heat_carriers": {"median_free_path_nm": 8.2, "median_speed_km_per_s": 3.0, "median_lifetime_ps": 2.4, "percent_of_heat_capacity_that_carries_half_the_heat": 0.71}, "frequency_below_which_heat_is_carried_cm-1": {"50%": 62, "90%": 178}, "percent_of_heat_by_frequency_cm-1": {"0 to 25": 5, "25 to 50": 33, "50 to 75": 23, "75 to 100": 14, "100 to 125": 8, "125 to 150": 5, "150 to 175": 3, "175 to 200": 2, "200 to 225": 2, "225 to 250": 1, "over 250": 5}, "percent_of_heat_by_branch": {"1": 22, "2": 28, "3": 22, "4": 4, "5": 3, "6": 3, "7 to 54": 18}, "modes_that_carry_the_most_heat": [{"branch": 3, "at": "q = (0, 1/9, 0)", "equivalent_wavevectors": 2, "frequency_cm-1": 42, "speed_km_per_s": 5.9, "lifetime_ps": 7.6, "percent_of_heat": 2.9}, {"branch": 3, "at": "q = (0, 0, 1/5)", "equivalent_wavevectors": 2, "frequency_cm-1": 46, "speed_km_per_s": 5.6, "lifetime_ps": 6.8, "percent_of_heat": 2.8}, {"branch": 2, "at": "q = (0, 0, 1/5)", "equivalent_wavevectors": 2, "frequency_cm-1": 27, "speed_km_per_s": 3.5, "lifetime_ps": 16, "percent_of_heat": 2.5}, {"branch": 3, "at": "q = (1/9, 0, 0)", "equivalent_wavevectors": 2, "frequency_cm-1": 41, "speed_km_per_s": 5.5, "lifetime_ps": 6.8, "percent_of_heat": 2.3}, {"branch": 2, "at": "q = (1/9, 1/9, 0)", "equivalent_wavevectors": 2, "frequency_cm-1": 28, "speed_km_per_s": 3.4, "lifetime_ps": 15, "percent_of_heat": 1.9}, {"branch": 1, "at": "q = (1/9, 1/9, 0)", "equivalent_wavevectors": 2, "frequency_cm-1": 27, "speed_km_per_s": 3.3, "lifetime_ps": 15, "percent_of_heat": 1.9}, {"branch": 3, "at": "q = (1/9, 1/9, 1/5)", "equivalent_wavevectors": 2, "frequency_cm-1": 59, "speed_km_per_s": 5.7, "lifetime_ps": 3.9, "percent_of_heat": 1.6}, {"branch": 1, "at": "q = (1/9, 0, 0)", "equivalent_wavevectors": 2, "frequency_cm-1": 24, "speed_km_per_s": 3.3, "lifetime_ps": 12, "percent_of_heat": 1.5}], "heat_capacity_weighted_anharmonic_linewidth_percent_of_frequency": 7.0, "cubic_forces_at_classical_thermal_displacements_percent_of_harmonic": 27, "four_phonon_percent_of_heat_carrying_phonons_scattering": 14, "tunnelling_percent_of_conductivity": 35}, "ground_state": {"method": "r²SCAN", "program": "dft", "energy_above_hull_meV_per_atom": 0, "magnetic_order": "none"}, "notes_on_the_results": {"notes": ["The direction of the lowest principal value lies 44° from the normal to a and c.", "The conductivity would be 12% higher without four-phonon scattering, and unchanged in the relaxation-time approximation.", "Our own correction for the longest sound waves, which phono3py's mesh samples poorly, gives 10% of the conductivity.", "The grains' walls are taken to scatter every phonon. The conductivity in grains includes 0.70 W/(m K) of tunnelling, which was calculated again with the walls' scattering added to the modes' widths. The values by axis within one grain include tunnelling.", "Tunnelling isn't calculated again for the mean values without four-phonon scattering and with one isotope of each element, but is held at 0.70 W/(m K).", "By the fitted force constants, the lowest optical mode at Γ is 94 cm⁻¹, with 72% of its kinetic energy on Na (49% on Na2 and 22% on Na3) and 26% on O (14% on O4); and the lowest mode of the waves that double the cell, at q = (0, 0, 1/2), is 50 cm⁻¹, with 58% of its kinetic energy on Na (24% on Na2 and 16% on Na4), 23% on O and 19% on Ge. A mode can be low because its atoms are heavy, so these shares needn't show which atom is held most loosely.", "At 600 K its phonons are strongly damped. Heat then also shifts their frequencies, which is left out, and can change the value by a third or more.", "A separate calculation of its harmonic spectrum, by frozen waves, found no imaginary mode at its own wavevectors."]}, "run_times": {"this_property": ["Drawing of randomly displaced supercells: 3 s on 4 vCPUs (Intel Xeon).", "r²SCAN single point, 78 runs: from 9 s (54 atoms, 4 k-points) to 2.8 min (90 atoms, 6 k-points) on 4 vCPUs, summing to 36 min.", "r²SCAN single point, 4 runs: from 3 s (72 atoms, 4 k-points) to 3 s (90 atoms, 2×2×2 k-mesh) on one H100 GPU, summing to 12 s.", "r²SCAN single point, 64 runs: from 4 s (72 atoms, 4 k-points) to 40 s (90 atoms, 2×2×2 k-mesh) on 16 vCPUs, summing to 13 min.", "r²SCAN DFPT permittivity and Born charges with their ground state (18 atoms, 48 k-points, further k-points of its own for the field's response): 29 s on 16 vCPUs (AMD EPYC).", "phono3py and FourPhonon, phonon Boltzmann transport with three-phonon scattering and randomly sampled four-phonon processes, after a fit of force constants to given forces (18 atoms, 405 three-phonon q-points): 14 min on 16 vCPUs (AMD EPYC).", "Together these used 10 vCPU-hours and 12 s of an H100."]}}